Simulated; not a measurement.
{"formula": "BaSO4", "space_group": "Pnma", "property": "point defect", "of": {"defect": "N on O's site", "site": ["O", "4c", 0.4135, 0.25, 0.8941]}, "method": {"name": "HSE06 supercell at one k-point, with the atoms held where r²SCAN left them after a search in PBEsol, and corrected for its size", "program": "VASP 6.6.1, with our DFT code for the band gap and the permittivities, and pydefect 0.10.1 for the correction", "known_error": "Only two deep acceptors' levels were checked, which were 0.06 and 0.13 eV deeper than measured."}, "notes": ["Only the nearest neighbours are listed, so longer bonds may be left out.", "The remaining notes are on the crystal's structure and ground state.", "The gap in r²SCAN is typically 20 to 30% too narrow, by our tests."], "caution": "Some of these results are doubtful; see the notes after them.", "structure": {"cell": {"a": 8.905, "b": 5.454, "c": 7.177}, "sites": [["Ba", "4c", 0.1845, 0.25, 0.1578], ["S", "4c", 0.0635, 0.25, 0.6906], ["O", "4c", 0.1851, 0.25, 0.5502], ["O", "4c", 0.4135, 0.25, 0.8941], ["O", "8d", 0.0807, 0.0291, 0.8115]], "relaxed_in": "r²SCAN", "starting_structure": "a measured one from the Crystallography Open Database"}, "values": {"host_band_gap_eV": 8.12, "stable_charges": [3, 2, 1, 0, -1], "transition_levels": [{"charges": "+3/+2", "above_valence_band_eV": 0.32, "below_conduction_band_eV": 7.8}, {"charges": "+2/+1", "above_valence_band_eV": 1.1, "below_conduction_band_eV": 7.02}, {"charges": "+1/0", "above_valence_band_eV": 1.95, "below_conduction_band_eV": 6.17}, {"charges": "0/-1", "above_valence_band_eV": 2.95, "below_conduction_band_eV": 5.17}]}, "ground_state": {"method": "r²SCAN", "program": "our DFT code", "energy_above_hull_meV_per_atom": 0, "magnetic_order": "none"}, "notes_on_the_results": {"notes": ["Charges from +3 to −1 were calculated, in a supercell of 96 atoms whose images lie 11.4 Å apart. There, at one mean-value k-point, away from Γ, VASP relaxed 18 defect structures with PBEsol, and then, with r²SCAN, the best at each charge that the defect held. A relaxation stops, often at its first step in the second functional, once it is predicted to gain under 4 meV more in the first or 8 meV in the second, and that gain is counted. One that runs out of steps may have up to 50 meV left. The size correction (after Kumagai and Oba) uses a static permittivity of 8.5 to 16.0 by axis. Of three sites it is on the one that is lowest at a charge of −1, by 0.00 and 0.01 eV in PBEsol. Its other charges were started only there, and on another site its levels may differ.", "VASP then ran HSE06 on five of the defect's structures and on the perfect cell, with the atoms held. Those are the states that were stable in r²SCAN or might become so, and the hybrid hasn't tested any other charge. The valence-band top is the perfect cell's highest level, moved by r²SCAN's step from its k-point to the true top, and the gap of 8.1 eV is HSE06's by our DFT code.", "As the Fermi level rises through the gap, the defect's charge goes from +3 to +2, then +1, then 0, then −1. (+3/+2) lies 0.32 eV above the valence-band top and 7.80 eV below the conduction-band bottom. (+2/+1) lies 1.10 eV above the valence-band top and 7.02 eV below the conduction-band bottom. (+1/0) lies 1.95 eV above the valence-band top and 6.17 eV below the conduction-band bottom. (0/−1) lies 2.95 eV above the valence-band top and 5.17 eV below the conduction-band bottom.", "Counting from the valence-band top, the study from r²SCAN's energies, in the same gap, has (+3/+2) at 0.16 eV; (+2/+1) at 1.13 eV; (+1/0) at 1.72 eV; (0/−1) at 2.97 eV.", "At a charge of −1, it has 1 S at 1.48 Å, where O had 1 S at 1.47 Å. At a charge of 0, with one unpaired electron and 75% of the atoms' spin on one N, it has 1 S at 1.55 Å, where O had 1 S at 1.47 Å. At a charge of +1, it has 1 O at 1.49 Å and 1 S at 1.62 Å, where O had 1 S at 1.47 Å, and lies 0.6 Å off the site, and one O atom has moved 1.1 Å towards the defect's site. At a charge of +2, with one unpaired electron and 69% of the atoms' spin on one N, it has 1 O at 1.38 Å, where O had 1 S at 1.47 Å (of which 1 S is now 1.72 Å away), and lies 0.8 Å off the site, and one O atom has moved 1.3 Å towards the defect's site. At a charge of +3, it has 2 O at 1.43 to 1.49 Å, where O had 1 S at 1.47 Å (of which 1 S is now 1.83 Å away), and lies 1.0 Å off the site, and 3 O atoms have moved 1.0 to 1.3 Å towards the defect's site.", "At a charge of +3, HSE06 leaves a force of 0.8 eV/Å, net of any in the perfect cell, on an atom, so that state might gain up to some tenths of an eV by relaxing.", "In the study in r²SCAN, the last hole at a charge of +3 and +2 is bound hardly more deeply, if at all, than one that traps itself in the perfect crystal, which gains 1.06 eV with its self-interaction avoided. So it may belong or pass to the host, and those charges may not be stable. HSE06 often makes so wide a gap too narrow, by a few tenths of an eV or, in the widest, by over 2 eV, so levels may lie further from one edge or both than is given, and one just inside the true gap may be missed.", "The remaining notes are on the crystal's structure and ground state.", "Learned potentials relaxed some other structures of this formula and put them higher, and DFT didn't calculate them, so one may still be lower."]}, "run_times": {"this_property": ["Our DFT code, r²SCAN single point (24 atoms, 36 k-points): 12 s on 4 vCPUs (AMD EPYC).", "Our DFT code, HSE06 single point with band energies (24 atoms, 16 k-points, bands at 2 k-points): 74 s on 16 vCPUs (AMD EPYC).", "Our DFT code, r²SCAN single point with band energies (24 atoms, 64 k-points, bands at 4 k-points): 21 s on 4 vCPUs (AMD EPYC).", "Our DFT code, r²SCAN DFPT Γ-point phonons, permittivity and Born charges with their ground state (24 atoms, 36 k-points, further k-points of its own for the field's response): 50 s on 16 vCPUs (AMD EPYC).", "pydefect, finite-size charge corrections, 24 runs: 2 to 6 s each on 4 vCPUs, summing to 72 s.", "Its runs, timed or not, include those on the perfect crystal, and the semilocal search for the defect's structures."]}}